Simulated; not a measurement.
{"formula": "V6FeIn", "space_group": "Pm-3", "property": "orbital make-up of the electronic states", "method": {"name": "r²SCAN, with Löwdin's projections of the states", "program": "our DFT code", "known_error": "In our tests on 61 crystals, our DFT code and VASP agreed within 0.05 eV on a centre and 1 point on a share nine times in ten, but another choice of orbitals often changes a share by 10 to 60% of itself, and typically moves a centre by 0.1 eV, or by 0.3 for an early metal's d and 0.7 for a metal's p."}, "notes": ["Our DFT code projects the states on free atoms' orbitals, made orthogonal by Löwdin's method, and our own script averages over energy, so counts and shares are approximate.", "A shell's centre is the mean energy of the middle 80% of its filled states, over all its element's atoms, and its marks are the means around their 10% and 90% points. Its count includes its share of the bonds, so a formally empty shell has one too.", "Energies are from the Fermi level, and states are counted down to −12 eV, or −17 for V 3d, In 5s and In 5p. A shell may have gaps between its marks, so its centre is a mean and needn't be a level. Weight in a distant band can pull a mark far out, and the centre too.", "Densities of states are of both spins, and are converged to about 5%, except beside narrow peaks and in dips. Those at the Fermi level are averaged over about 0.1 eV, so beside a steep edge they take in its tail.", "The rest of the states lies in shells that aren't named, such as most elements' outer s, or in no orbital, as between the atoms. Most metals' empty p shells aren't projected on, so their neighbours' counts and shares take in part of that weight.", "These states are calculated without spin–orbit coupling, which would split In 5p.", "The remaining notes are on the crystal's structure and ground state.", "r²SCAN puts the magnetic metals Cr, Fe and Co too low in energy beside many of their compounds, so one that has been made can seem unstable, most of all where that element is among its competing phases.", "r²SCAN can give a metal moments that are too large, or that the real one lacks, and can choose the wrong order."], "structure": {"cell": {"a": 4.808}, "sites": [["V", "6f", 0.2345, 0, 0.5], ["Fe", "1a", 0, 0, 0], ["In", "1b", 0.5, 0.5, 0.5]], "relaxed_in": "r²SCAN", "starting_structure": "a guess, made by putting other elements into a known structure and scaling its cell"}, "values": {"filled_shells": {"V 3d": {"electrons_per_atom": 4.0, "centre_eV": -1.63, "lower_mark_eV": -3.5, "upper_mark_eV": -0.5}, "Fe 3d": {"electrons_per_atom": 6.7, "centre_eV": -2.63, "lower_mark_eV": -3.7, "upper_mark_eV": -0.8}, "In 5s": {"electrons_per_atom": 1.2, "centre_eV": -7.03, "lower_mark_eV": -8.2, "upper_mark_eV": -3.8}, "In 5p": {"electrons_per_atom": 2.7, "centre_eV": -3.09, "lower_mark_eV": -5.1, "upper_mark_eV": -1.3}}, "states_at_the_fermi_level_per_eV_per_atom": 0.67, "mean_states_per_eV_per_atom_in_ranges_from_the_fermi_level": {"−1.5 to 0 eV": 1.2, "−0.3 to 0 eV": 0.63, "0 to 0.3 eV": 1.17, "0 to 1.5 eV": 1.04}, "shares_at_the_fermi_level_percent": {"V 3d": 81, "Fe 3d": 9, "In 5p": 2, "the rest": 8}, "states_at_the_fermi_level_per_eV_per_atom_of_its_element": {"V 3d": 0.72, "Fe 3d": 0.48, "In 5s": 0.012, "In 5p": 0.083}}, "ground_state": {"method": "r²SCAN", "program": "our DFT code", "energy_above_hull_meV_per_atom": 109, "magnetic_order": "ferrimagnetic"}, "notes_on_the_results": {"notes": ["Within 1.5 eV of the Fermi level the density of states, per eV and atom and averaged over about 0.1 eV, is highest (1.64) at −0.90 eV. It stays above half of that from −2.38 to −0.28 eV, which reaches beyond those 1.5 eV. Within 1.5 eV of the Fermi level it is lowest (0.60) at −0.05 eV."]}, "run_times": {"this_property": ["Our DFT code, r²SCAN single point with density of states (8 atoms, 8×8×8 k-mesh, 14×14×14 k-mesh for the density of states, spin-polarised): 24 s on 16 vCPUs (AMD EPYC)."]}}